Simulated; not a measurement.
{"formula": "Tm2CdS4", "space_group": "Fd-3m", "property": "relaxed structure and ground state", "method": {"name": "r²SCAN", "program": "VASP 6.6.1", "in_general": "The crystal is relaxed with density functional theory in VASP, a plane-wave PAW code, using r²SCAN, a meta-GGA functional, with spin. DFT starts from a learned potential's guess (PET-MAD or PET-OMat) where that lies near the starting structure, and from the starting structure too where the guess goes far. A few collinear magnetic orders are tried wherever a moment survives, and the relaxation keeps the starting symmetry unless such an order lowers it. All this is at 0 K, for perfectly ordered crystals, without zero-point energy, spin–orbit coupling, a Hubbard U or long-range dispersion forces. VASP gives the energies, forces and stresses, and our own optimiser moves the atoms and the cell, with the stress corrected for the finite cutoff.", "caveats": ["Tm's empty 4f level may really lie below the conduction band, and narrow the gap.", "Holding 4f in the core leaves false steps in formation energy. Beyond La's own error against measurement, our sesquioxides in plain r²SCAN are bound too weakly by 0.4 eV for each Pr, 0.2 for Nd and 0.1 for Sm, Gd or Lu, and too strongly by 0.1 for Tb to Er and 0.25 for Tm.", "The steps are smaller in halides and alloys. The energy above competing phases mostly cancels these steps. A frozen 4f shell overstates the lanthanides' contraction. In our r²SCAN tests against measured cells, insulators' volumes were typically 2% too large with Pr or Nd and 1 to 2% too small with Dy to Tm, against 0.5% too large with Y, La or Lu.", "Our PAW files hold the 4f electrons of Tm in the core, as those of a trivalent ion, so its 4f moments and levels are left out unless a method treats that shell by name."]}, "notes": ["Tm is calculated as trivalent, with its 4f electrons held in the core, so their moment and levels are left out."], "values": {"volume_Å3_per_atom": 24.49, "density_g_per_cm3": 5.6, "band_gap_eV": 1.61, "least_direct_gap_eV": 1.61, "magnetic_order_without_4f_moments": "none"}, "structure": {"origin_choice": 2, "cell": {"a": 11.11}, "sites": [["Tm", "16c", 0, 0, 0], ["Cd", "8b", 0.375, 0.375, 0.375], ["S", "32e", 0.2422, 0.2422, 0.2422]], "relaxed_in": "r²SCAN", "starting_structure": "a calculated one from the Materials Project", "before_relaxation": {"space_group": "Fd-3m", "origin_choice": 2, "cell": {"a": 11.115}, "sites": [["Tm", "16c", 0, 0, 0], ["Cd", "8b", 0.375, 0.375, 0.375], ["S", "32e", 0.242, 0.242, 0.242]]}}, "notes_on_the_results": {"notes": ["Relaxed Tm₂CdS₄: space group Fd-3m, 14 atoms in the primitive cell, 24.49 Å³ per atom, 5.60 g/cm³", "Neighbours: Tm has 6 S at 2.69 Å [TmS₆ octahedron, angles 86 to 94°]. Cd has 4 S at 2.56 Å [CdS₄ tetrahedron]. S has 1 Cd at 2.56 Å and 3 Tm at 2.69 Å. The shortest Tm–Tm distance is 3.93 Å.", "Formation energy: −1.968 eV per atom, from hcp Tm (space group P6_3/mmc; taken without spin, though weak 5d moments would lower it by about 25 meV per atom), hcp Cd (space group P6_3/mmc) and orthorhombic S₈ (space group Fddd).", "Holding 4f in the core leaves false steps in formation energy. Beyond La's own error against measurement, our sesquioxides in plain r²SCAN are bound too weakly by 0.4 eV for each Pr, 0.2 for Nd and 0.1 for Sm, Gd or Lu, and too strongly by 0.1 for Tb to Er and 0.25 for Tm. The steps are smaller in halides and alloys. The energy above competing phases mostly cancels these steps. A frozen 4f shell overstates the lanthanides' contraction. In our r²SCAN tests against measured cells, insulators' volumes were typically 2% too large with Pr or Nd and 1 to 2% too small with Dy to Tm, against 0.5% too large with Y, La or Lu. Tm's empty 4f level may really lie below the conduction band, and narrow the gap.", "Magnetism: no moments survive from a start with parallel spins. Tm's 4f moment is left out, since its 4f electrons are held in the core.", "Band gap (r²SCAN): 1.61 eV, direct, at Γ."]}, "run_times": {"this_calculation": ["The learned potential PET-OMat, first guess at the structure, which DFT may not use (14 atoms): 7 s on 4 vCPUs (AMD EPYC).", "VASP, r²SCAN single point, 2 runs (14 atoms): 3.1 min (4×4×4 k-mesh) and 3.2 min (16 k-points, spin-polarised, light settings) on 4 vCPUs (AMD EPYC).", "The learned potential PET-OMat, finite-difference Hessian to precondition DFT's relaxation (14 atoms): 8 s on 4 vCPUs (AMD EPYC).", "VASP, r²SCAN relaxation (14 atoms, 16 k-points, 3 steps): 4.4 min on 4 vCPUs (AMD EPYC).", "VASP, r²SCAN single point with band energies (14 atoms, 3×3×3 k-mesh, bands at 22 k-points): 6.5 min on 4 vCPUs (AMD EPYC).", "Together these used 70 vCPU-minutes."]}}